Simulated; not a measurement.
{"formula": "In2TeO6", "space_group": "Pnnm", "property": "effective masses", "method": {"name": "r²SCAN without spin–orbit coupling or phonons, as the bare bands' conductivity masses, averaged over each edge's carriers at 300 K", "program": "The DFT code and BoltzTraP2 26.3.1", "known_error": "We have no test on bands as narrow as its holes', whose masses depend strongly on the functional, and whose real carriers often hop as small polarons, while in our tests the electrons' masses of 12 semiconductors were 8% off HSE06's."}, "notes": ["A carrier's mass is the harmonic mean over directions.", "The distance to the next band is the least at one k-point, among the states within 0.1 eV of the edge.", "The remaining notes are on the crystal's structure and ground state.", "The gap of an oxide of Zn, Cd, In or tetravalent Sn in r²SCAN is often half the real one."], "structure": {"cell": {"a": 5.071, "b": 5.405, "c": 8.764}, "sites": [["In", "4e", 0, 0, 0.1959], ["Te", "2c", 0, 0.5, 0], ["O", "4g", 0.1925, 0.1966, 0], ["O", "8h", 0.2143, 0.653, 0.1576]], "relaxed_in": "r²SCAN", "starting_structure": "a calculated one from the Alexandria database"}, "values": {"electron_mass_mₑ": 0.31, "electron_masses_by_direction_mₑ": {"along c": 0.28, "along b": 0.29, "along a": 0.36}, "electron_density_of_states_mass_mₑ": 0.3, "effective_density_of_conduction_states_at_300_K_per_cm3": 4.2e+18, "conduction_bottom_at": "Γ", "distance_to_the_next_conduction_band_eV": 2.51, "hole_mass_mₑ": 4.6, "hole_masses_by_direction_mₑ": {"along c": 2.1, "along a": 8.6, "along b": 16}, "hole_density_of_states_mass_mₑ": 8.7, "effective_density_of_valence_states_at_300_K_per_cm3": 6.4e+20, "valence_top_at": "Γ", "distance_to_the_next_valence_band_eV": 0.0}, "ground_state": {"method": "r²SCAN", "program": "dft", "energy_above_hull_meV_per_atom": 40, "magnetic_order": "none"}, "notes_on_the_results": {"notes": ["Two bands meet at the valence top, to within 5 meV.", "The remaining notes are on the crystal's structure and ground state.", "The crystal lies 40 meV per atom above another structure of this formula, one from the Materials Project in space group P321."]}, "run_times": {"this_property": ["r²SCAN single point with band energies, 6 runs (18 atoms, 36 k-points): from 7 s (bands at 50 k-points) to 23 s (bands at 320 k-points) on 16 vCPUs (AMD EPYC), summing to 73 s.", "r²SCAN single point with band energies (18 atoms, 36 k-points, bands at 1 k-point): 10 s on 4 vCPUs (AMD EPYC).", "BoltzTraP2, band interpolation and Boltzmann transport (18 atoms, 7 bands, 588 irreducible k-points): 24 s on 4 vCPUs (AMD EPYC).", "Together these used 22 vCPU-minutes."]}}